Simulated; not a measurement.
{"formula": "K5Na3Br8", "space_group": "R-3m", "property": "electric field gradients and quadrupole couplings", "method": {"name": "r²SCAN+rVV10", "program": "dft", "known_error": "In our tests on 74 crystals, 83 quadrupole couplings of various elements lay typically 10% from the measured ones, and within 25% four times in five, though small ones can be far off."}, "notes": ["The gradients are for atoms at rest. Vzz is the tensor's principal value of largest size. A coupling is the size of eQVzz/h, for the isotope's tabulated quadrupole moment Q (Stone, IAEA, INDC(NDS)-0833, 2021). A site's number counts its element's sites in the structure's order.", "The remaining notes are on the crystal's structure and ground state.", "The gap of a halide in r²SCAN+rVV10 is typically 25 to 35% too narrow, by our tests."], "caution": "Some of these results are doubtful; see the notes after them.", "values": {"sites": {"K1": {"Vzz_1e21_V_per_m2": 0.7, "asymmetry": 0.0, "isotope": "39K", "quadrupole_coupling_size_MHz": 1.02, "highest_NQR_line_MHz": 0.509}, "K2": {"Vzz_1e21_V_per_m2": -0.8, "asymmetry": 0.0, "isotope": "39K", "quadrupole_coupling_size_MHz": 1.17, "highest_NQR_line_MHz": 0.585}, "K3": {"Vzz_1e21_V_per_m2": -0.51, "asymmetry": 0.78, "isotope": "39K", "quadrupole_coupling_size_MHz": 0.74, "highest_NQR_line_MHz": 0.406}, "Na": {"Vzz_1e21_V_per_m2": 0.145, "asymmetry": 0.88, "isotope": "23Na", "quadrupole_coupling_size_MHz": 0.364, "highest_NQR_line_MHz": 0.204}, "Br1": {"Vzz_1e21_V_per_m2": -0.6, "asymmetry": 0.0, "Vzz_axis": "along c", "isotope": "79Br", "quadrupole_coupling_size_MHz": 4.44, "highest_NQR_line_MHz": 2.22}, "Br2": {"Vzz_1e21_V_per_m2": -3.57, "asymmetry": 0.18, "Vzz_axis": "towards a neighbouring K", "isotope": "79Br", "quadrupole_coupling_size_MHz": 26.6, "highest_NQR_line_MHz": 13.4}}}, "structure": {"cell": {"a": 8.903, "c": 21.964}, "sites": [["K", "3a", 0, 0, 0], ["K", "3b", 0, 0, 0.5], ["K", "9d", 0.5, 0, 0.5], ["Na", "9e", 0.5, 0, 0], ["Br", "6c", 0, 0, 0.2583], ["Br", "18h", 0.1605, 0.8395, 0.5895]], "relaxed_in": "r²SCAN+rVV10", "starting_structure": "a calculated one from the Alexandria database"}, "ground_state": {"method": "r²SCAN+rVV10", "program": "dft", "energy_above_hull_meV_per_atom": 18, "magnetic_order": "none"}, "notes_on_the_results": {"notes": ["By Löwdin's projections, Br1's p orbital along the axis of Vzz holds 1.92 electrons, and the two across it 1.92 each on average; Br2's p orbital along the axis of Vzz holds 1.93 electrons, and the two across it 1.92 each on average. These counts move charge from anions to cations, so they compare only between sites with like neighbours, and to about 0.03 electron. In our tests an imbalance of under 0.2 electron followed the gradient poorly.", "Where the asymmetry is near 1, Vzz's sign and axis say little."]}, "run_times": {"this_property": ["r²SCAN+rVV10 single point with electric field gradients (16 atoms, 108 k-points): 9 s on 16 vCPUs (Intel Xeon).", "r²SCAN+rVV10 single point (16 atoms, 108 k-points): 10 s on 16 vCPUs (Intel Xeon).", "Together these used 5.1 vCPU-minutes."]}}